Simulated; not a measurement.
{"formula": "Lu2CuGe4O12", "space_group": "P-1", "property": "electric field gradients and quadrupole couplings", "method": {"name": "r²SCAN+U (U = 3 eV on Cu)", "program": "dft", "known_error": "In our tests on 74 crystals, none a known magnet or with a U, 83 quadrupole couplings lay typically 10% from the measured ones, but small ones can be far off, and in four salts with nearly degenerate d orbitals Fe's Mössbauer splittings were mostly 1.6 to 3 times too large."}, "notes": ["The gradients are for atoms at rest. Vzz is the tensor's principal value of largest size. A coupling is the size of eQVzz/h, for the isotope's tabulated quadrupole moment Q (Stone, IAEA, INDC(NDS)-0833, 2021). A site's number counts its element's sites in the structure's order.", "Spin–orbit coupling is left out, which can move the gradients at and beside Lu. In our tests it moved some heavy elements' by next to nothing, and Bi's in Bi₂Se₃ by over half.", "The gradients are those of the magnetic state, whose order, uneven filling of the orbitals or slight distortion can give a site a gradient or an asymmetry that the structure's symmetry forbids. Where it makes a site's atoms differ, the largest is given. An NQR line leaves out the hyperfine field of that order, which would split it.", "The remaining notes are on the crystal's structure and ground state.", "In our tests on ten oxides and oxychlorides of divalent Cu, the gap in r²SCAN with a U missed measured ones by 0.4 eV on average, and was from 1.0 too narrow to 0.4 too wide.", "r²SCAN+U can choose the wrong magnetic order, or give one to a crystal that really has none."], "caution": "The crystal's structure or ground state is in some doubt; see the notes after the results.", "structure": {"cell": {"a": 4.928, "b": 7.091, "c": 7.817, "alpha": 66.69, "beta": 87.38, "gamma": 77.64}, "sites": [["Lu", "2i", 0.0455, 0.769, 0.4528], ["Cu", "1a", 0, 0, 0], ["Ge", "2i", 0.4189, 0.3806, 0.792], ["Ge", "2i", 0.4608, 0.1632, 0.2254], ["O", "2i", 0.2154, 0.4248, 0.6003], ["O", "2i", 0.224, 0.0653, 0.3913], ["O", "2i", 0.2487, 0.013, 0.795], ["O", "2i", 0.2535, 0.7743, 0.1964], ["O", "2i", 0.2673, 0.2994, 0.0101], ["O", "2i", 0.4075, 0.6573, 0.7127]], "relaxed_in": "r²SCAN+U (U = 3 eV on Cu)", "starting_structure": "a calculated one from the Materials Project"}, "values": {"sites": {"Lu": {"Vzz_1e21_V_per_m2": -17.5, "asymmetry": 0.63, "isotope": "175Lu", "quadrupole_coupling_size_MHz": 1480, "highest_NQR_line_MHz": 304}, "Cu": {"Vzz_1e21_V_per_m2": -15.3, "asymmetry": 0.01, "Vzz_axis": "at 88° to its shortest bond (to O)", "isotope": "63Cu", "quadrupole_coupling_size_MHz": 81.5, "highest_NQR_line_MHz": 40.8}, "Ge1": {"Vzz_1e21_V_per_m2": 9.08, "asymmetry": 0.78, "isotope": "73Ge", "quadrupole_coupling_size_MHz": 43.0, "highest_NQR_line_MHz": 6.8}, "Ge2": {"Vzz_1e21_V_per_m2": -7.06, "asymmetry": 0.35, "isotope": "73Ge", "quadrupole_coupling_size_MHz": 33.5, "highest_NQR_line_MHz": 5.52}, "O1": {"Vzz_1e21_V_per_m2": 8.91, "asymmetry": 0.11, "isotope": "17O", "quadrupole_coupling_size_MHz": 5.51, "highest_NQR_line_MHz": 1.65}, "O2": {"Vzz_1e21_V_per_m2": 9.85, "asymmetry": 0.33, "isotope": "17O", "quadrupole_coupling_size_MHz": 6.09, "highest_NQR_line_MHz": 1.79}, "O3": {"Vzz_1e21_V_per_m2": 10.5, "asymmetry": 0.51, "isotope": "17O", "quadrupole_coupling_size_MHz": 6.48, "highest_NQR_line_MHz": 1.86}, "O4": {"Vzz_1e21_V_per_m2": 10.2, "asymmetry": 0.43, "isotope": "17O", "quadrupole_coupling_size_MHz": 6.34, "highest_NQR_line_MHz": 1.84}, "O5": {"Vzz_1e21_V_per_m2": 10.9, "asymmetry": 0.64, "isotope": "17O", "quadrupole_coupling_size_MHz": 6.77, "highest_NQR_line_MHz": 1.9}, "O6": {"Vzz_1e21_V_per_m2": 10.6, "asymmetry": 0.71, "isotope": "17O", "quadrupole_coupling_size_MHz": 6.56, "highest_NQR_line_MHz": 1.82}}}, "ground_state": {"method": "r²SCAN+U", "program": "dft", "energy_above_hull_meV_per_atom": 25, "magnetic_order": "ferromagnetic", "kind_of_order_is_decided_in_this_method": false}, "notes_on_the_results": {"notes": ["By Löwdin's projections, Cu's d orbitals hold 9.23 electrons, and dxy + dx²−y² − (dxz + dyz)/2 − dz² is −0.69, with z along the axis of Vzz. These counts move charge from anions to cations, so they compare only between sites with like neighbours, and to about 0.03 electron. A positive imbalance makes Vzz more positive, but uneven p orbitals, which aren't counted, often outweigh it.", "The remaining notes are on the crystal's structure and ground state.", "The magnetic order is undecided, since the lowest states are too close to rank with confidence.", "The gap depends on the order: in r²SCAN+U and on the same k-points, another state, with opposed spins and no net moment, has a gap that is 0.11 eV wider.", "The electrons with a U may settle in several states, and this is the lowest that a search found in this cell."]}, "run_times": {"this_property": ["r²SCAN+U single point with electric field gradients (19 atoms, 160 k-points, spin-polarised): 59 s on 16 vCPUs (Intel Xeon).", "r²SCAN+U single point (19 atoms, 160 k-points, spin-polarised): 98 s on 16 vCPUs (Intel Xeon).", "Together these used 42 vCPU-minutes."]}}